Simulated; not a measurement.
{"formula": "DyPd2Si2", "space_group": "I4/mmm", "property": "surface energy and work function", "of": {"face": "(1 0 1)", "terminations": ["Pd, with Si at 0.51 Å beneath it as cut", "Dy, with Pd at 0.95 Å beneath it as cut"]}, "method": {"name": "r²SCAN on a slab", "program": "our DFT code", "known_error": "In our r²SCAN tests, work functions were 0.2 eV too low on average and up to 0.7 (37 faces of 16 crystals), and five elements' mean surface energies within 21% of measurement; compounds' are untested."}, "notes": ["The surface stress is rough: in our test on one face of a metal, it went from 0.8 to 1.9 N/m with the mesh and the thickness.", "The cut breaks 18.1 Dy–Pd (3.22 Å), 18.1 Dy–Si (3.14 Å), 9.0 Pd–Pd (2.92 Å) and 9.0 Pd–Si (2.45 Å) bonds per nm², for the two new faces together.", "The slab's two sides differ, so its energy and stress are their means, and any pair of numbers is in the order of the terminations.", "The slab is bare and stoichiometric. A learned potential (PET-OMat) chose its cut and starting positions, from which r²SCAN relaxed it, with its middle held. A reconstruction may have been missed, and no other thickness was tried.", "The remaining notes are on the crystal's structure and ground state.", "Dy is calculated as trivalent, with its 4f electrons held in the core, so their moment and levels are left out. Its PAW file is pslibrary's, regenerated with an added f projector that was set by agreement with VASP."], "caution": "The crystal's structure or ground state is in some doubt; see the notes after the results.", "values": {"mean_surface_energy_J_per_m2": 1.67, "work_function_eV": [4.88, 2.57], "mean_tensile_surface_stress_averaged_over_directions_N_per_m": 0.7, "outer_atoms_move_out_from_slab_middle_A": [{"Pd": -0.26}, {"Dy": -0.33}]}, "structure": {"cell": {"a": 4.129, "c": 9.902}, "sites": [["Dy", "2a", 0, 0, 0], ["Pd", "4d", 0, 0.5, 0.25], ["Si", "4e", 0, 0, 0.3831]], "relaxed_in": "r²SCAN", "starting_structure": "a calculated one from the Materials Project", "slab": {"atoms": 20, "thickness_A": 15.2, "surface_cell": {"a": 4.13, "b": 5.75, "gamma": 111.1}}}, "ground_state": {"method": "r²SCAN", "program": "our DFT code", "energy_above_hull_meV_per_atom": 0, "magnetic_order_without_4f_moments": "none"}, "notes_on_the_results": {"notes": ["Another cut of this face gives 1.67 J/m².", "The remaining notes are on the crystal's structure and ground state.", "Learned potentials relaxed some other structures of this formula and put them higher, and DFT didn't calculate them, so one may still be lower."]}, "run_times": {"this_property": ["The learned potential PET-OMat, first guess at the structure, which DFT may not use (5 atoms): 12 s on 4 vCPUs (AMD EPYC).", "The learned potential PET-OMat, screening and relaxations of candidate slabs, 4 runs (at most 112 atoms): from 30 s (1 face) to 2.5 min (12 faces) on 16 vCPUs (AMD EPYC), summing to 4.5 min.", "Our DFT code, r²SCAN relaxation in a fixed cell, 6 runs (cell with vacuum): from 11 s (15 atoms, 81 k-points, 4 steps) to 90 s (30 atoms, 45 k-points, 5 steps) on 16 vCPUs, summing to 5.3 min.", "Our DFT code, r²SCAN single point, 8 runs: from 22 s (10 atoms, 1,372 k-points) to 74 s (40 atoms, 84 k-points, cell with vacuum) on 16 vCPUs (AMD EPYC), summing to 6.4 min.", "Our DFT code, r²SCAN single point, 4 runs: from 18 s (5 atoms, 14×14×14 k-mesh) to 67 s (5 atoms, 2,548 k-points) on 4 vCPUs (AMD EPYC), summing to 3.1 min.", "Together these used 4.6 vCPU-hours.", "These runs were for 6 cuts of its faces together."]}}